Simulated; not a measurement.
{"formula": "Sr3Ir4Zn2", "space_group": "C2/m", "property": "magnetic ground state among collinear orders", "method": {"name": "r²SCAN", "program": "dft", "known_error": "On metals with no moment on V to Ni or in an f shell in our tests, it told rightly whether a magnet has a net moment or is an antiferromagnet in 4 of 7, gave moments to 7 of 18 that have no magnetic order, and made weak magnets' moments several times too large. Its competing phases and elements may have used any of our builds. Put on one zero, their energies agreed within 0.13 meV per atom in nine of ten, but about one magnetic run in fifty ended in another state."}, "notes": ["The moments are spins alone, and a site's is that within a sphere whose radius is about 0.4 of its atom's shortest bond.", "A label such as Ir1 counts that element's sites, in the structure's order.", "The values with spin–orbit coupling rest on a further run, with no atom moved and the spins started along c. All the others leave it out.", "The magnetic orders were compared without spin–orbit coupling, which is strong on Ir, and can change which is lowest."], "caution": "Some of these results are doubtful; see the notes after them.", "structure": {"cell": {"a": 11.124, "b": 4.401, "c": 8.524, "beta": 103.59}, "sites": [["Sr", "2a", 0, 0, 0], ["Sr", "4i", 0.3726, 0, 0.6247], ["Ir", "4i", 0.0813, 0, 0.6289], ["Ir", "4i", 0.2399, 0, 0.9222], ["Zn", "4i", 0.3327, 0, 0.2313]], "relaxed_in": "r²SCAN", "starting_structure": "a calculated one from the Open Quantum Materials Database"}, "values": {"magnetic_order": "ferromagnetic", "kind_of_order_is_decided_in_this_method": false, "net_moment_μB_per_formula_unit": 1.11, "magnetisation_T": 0.064, "site_moments_μB": {"Ir1": 0.33, "Ir2": 0.25}, "spin_polarisation_at_fermi_level_percent": -42, "with_spin_orbit": {"sizes_of_spin_moments_μB": {"Ir": 0.22}, "net_spin_moment_μB_per_formula_unit": 0.84}, "without_it_on_the_same_k_points": {"sizes_of_spin_moments_μB": {"Ir": 0.28}, "net_spin_moment_μB_per_formula_unit": 1.07}, "list_of_orders": [{"order": "parallel spins", "energy_meV_per_magnetic_atom": 0}, {"order": "spins opposed in none of the Ir2–Ir2 pairs at 2.55 Å, none of the Ir1–Ir1 pairs at 4.40 Å, all at 5.26 Å and none at 6.91 Å", "energy_meV_per_magnetic_atom": 0.2}, {"order": "spins opposed in none of the Ir1–Ir1 pairs at 4.40 Å, all at 5.26 Å and all at 6.91 Å (0.3 μB on only half of the Ir)", "energy_meV_per_magnetic_atom": 2.3}]}, "ground_state": {"method": "r²SCAN", "program": "dft", "energy_above_hull_meV_per_atom": 1}, "notes_on_the_results": {"notes": ["By their coarse meshes of k-points, the list's energies can be several meV off.", "The polarisation is averaged over about 0.1 eV, and is negative since it favours the minority spin.", "The magnetic order is undecided, since the lowest states are too close to rank with confidence. One of them has opposed spins and no net moment, and the values are for another. DFT often gives a metal weak moments that the real one lacks, so this one's may not be real.", "This is the lowest state found from 27 collinear starts. The list's distances and energies, per Ir, are from rougher runs with fewer k-points, on the structure relaxed from parallel spins. With the full k-points, and relaxed only where that promised a gain, the best other state lies 0.4 meV per Ir higher. The list leaves out further states, from +2.4 up."]}}